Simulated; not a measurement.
{"formula": "Na3BaSr2As2P", "space_group": "Amm2", "property": "effective masses", "method": {"name": "r²SCAN+rVV10 without spin–orbit coupling or phonons, as the bare bands' conductivity masses, averaged over each edge's carriers at 300 K", "program": "The DFT code and BoltzTraP2 26.3.1", "known_error": "In our tests against HSE06 with spin–orbit coupling, r²SCAN's mean masses were 8% off for the electrons of 12 semiconductors and 13% off for the holes of nine, which were mostly too light."}, "notes": ["A carrier's mass is the harmonic mean over directions.", "The distance to the next band is the least at one k-point, among the states within 0.1 eV of the edge.", "The remaining notes are on the crystal's structure and ground state.", "The gap in r²SCAN+rVV10 is typically 20 to 30% too narrow, by our tests."], "structure": {"cell": {"a": 4.604, "b": 13.689, "c": 7.775}, "sites": [["Na", "2a", 0, 0, 0], ["Na", "4d", 0, 0.1199, 0.3557], ["Ba", "2b", 0.5, 0, 0.6521], ["Sr", "4e", 0.5, 0.2046, 0.0351], ["As", "4d", 0, 0.1716, 0.7412], ["P", "2b", 0.5, 0, 0.2296]], "relaxed_in": "r²SCAN+rVV10", "starting_structure": "a calculated one from the Open Quantum Materials Database"}, "values": {"electron_mass_mₑ": 0.43, "electron_masses_by_direction_mₑ": {"along a": 0.21, "along c": 0.79, "along b": 1.1}, "electron_density_of_states_mass_mₑ": 0.63, "effective_density_of_conduction_states_at_300_K_per_cm3": 1.3e+19, "conduction_bottom_at": "Γ", "distance_to_the_next_conduction_band_eV": 0.03, "hole_mass_mₑ": 0.43, "hole_masses_by_direction_mₑ": {"along a": 0.18, "along b": 1.2, "along c": 1.8}, "hole_density_of_states_mass_mₑ": 0.67, "effective_density_of_valence_states_at_300_K_per_cm3": 1.4e+19, "valence_top_at": "Γ", "distance_to_the_next_valence_band_eV": 0.18}, "ground_state": {"method": "r²SCAN+rVV10", "program": "dft", "energy_above_hull_meV_per_atom": 7, "magnetic_order": "none"}, "run_times": {"this_property": ["r²SCAN+rVV10 single point with band energies (9 atoms, 45 k-points, bands at 48 k-points): 30 s on 4 vCPUs (Intel Xeon).", "r²SCAN+rVV10 single point with band energies, 5 runs (9 atoms, 45 k-points): from 7 s (bands at 134 k-points) to 32 s (bands at 320 k-points) on 16 vCPUs, summing to 88 s.", "BoltzTraP2, band interpolation and Boltzmann transport (9 atoms, 6 bands, 622 irreducible k-points): 23 s on 4 vCPUs (AMD EPYC).", "Together these used 27 vCPU-minutes."]}}